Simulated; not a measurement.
{"formula": "La3YO6", "space_group": "Ia-3", "property": "barrier to an ion's migration", "of": {"ion": "O", "charge": -2, "mechanism": "vacancy", "path": "the easiest"}, "method": {"name": "HSE06 in a supercell, on paths from nudged elastic bands in the learned potential PET-MAD", "program": "The DFT code, with UPET 0.3.1 and ASE 3.30 for the paths", "known_error": "In our tests on 21 barriers of charged defects in insulators, nearly all of them vacancies, HSE06 missed the measured one by 0.16 eV on average and was too low in 17, where r²SCAN missed by 0.13 eV."}, "notes": ["The barrier is the least energy, above the lowest form of one isolated vacancy, at which the hops that were found join into an endless path. The energy to make the vacancy, its binding to other defects, and zero-point motion are left out.", "The supercell has 80 atoms and repeats every 11.2 Å, with the crystal's lattice held. The vacancy is made by removing O²⁻, against a uniform background charge, so no polaron goes with it. The lattice is r²SCAN's, and HSE06's own could give another barrier. The potential has no notion of charge, so its own energies may be those of another charge.", "The potential's own values come from structures that the learned potential PET-MAD relaxed and DFT didn't. The potential was trained on r²SCAN, and has no notion of charge.", "HSE06 samples the supercell's whole zone with one special k-point.", "Fixed settings of the search for hops, unless a run says otherwise: BFGS relaxes the defect's forms to 0.015 eV/Å or for 150 steps, whichever comes first. A band starts with 5 to 9 images between its ends, and has springs of 1 eV/Å² and the improved tangent. FIRE moves it to 0.3 eV/Å or for 25 steps, and then, with its top image climbing and looser limits for the others, to 0.04 eV/Å or for 80 steps. A band that passes a resting place is split there. A top image that hasn't settled is then moved on its own, by BFGS. A hop is given up if its ends relax to other places, if over 0.12 eV/Å is left on its top image, or if an atom jumps over 2.2 Å between images. In a larger cell BFGS relaxes each form and saddle to 0.01 eV/Å or for 110 steps, with a saddle kept from moving along its band. Any band still running 120 minutes into the search is stopped, and so is any relaxation at 180 minutes.", "Fixed settings of DFT's correction of a hop: it takes up to 10 quasi-Newton steps, which start from the potential's force constants and move no atom over 0.2 Å. They end once the next is predicted to change the energy by under 0.02 eV, or 0.06 after the last that is allowed, and that change is added. A saddle whose first forces reach 0.15 eV/Å (rms) is also tested by a step off it, if any step is left. HSE06 takes its own such steps after the semilocal functional's, from that one's geometry and force constants wherever it has settled the cell.", "The remaining notes are on the crystal's structure and ground state.", "The gap in r²SCAN is typically 20 to 30% too narrow, by our tests."], "caution": "Some of these results are doubtful; see the notes after them.", "structure": {"cell": {"a": 11.192}, "sites": [["La", "24d", 0.2815, 0, 0.25], ["Y", "8a", 0, 0, 0], ["O", "48e", 0.0954, 0.1343, 0.6266]], "relaxed_in": "r²SCAN", "starting_structure": "an ordered model of a disordered alloy, made by putting other elements into a structure from the Materials Project or the Crystallography Open Database and relaxing it with the learned potential PET-OMat"}, "values": {"barrier_eV": 0.74, "path_crosses_the_crystal": "in all three directions", "hops_calculated_in_DFT": [{"between": "two O sites", "length_Å": 3.14, "saddle_above_the_lowest_form_eV": 0.44}, {"between": "two O sites", "length_Å": 2.97, "saddle_above_the_lowest_form_eV": 0.74}, {"between": "two O sites", "length_Å": 3.36, "saddle_above_the_lowest_form_eV": 0.87}, {"between": "two O sites", "length_Å": 3.58, "direction": "along ⟨110⟩", "saddle_above_the_lowest_form_eV": 1.11}], "neighbours_of_the_moving_ion": {"at_the_limiting_saddle": "1 Y at 2.14 Å and 1 La at 2.22 Å", "nearest_other_atom_there": "O at 2.96 Å", "nearest_Y_there_had_they_not_moved": "1.85 Å", "nearest_Y_when_it_is_on_its_lattice_site": "1 at 2.33 Å"}, "by_the_learned_potential_alone": {"barrier_without_size_correction_eV": 0.84, "energies_along_the_limiting_hop_without_size_correction_eV": [0.0, 0.27, 0.69, 0.84, 0.65, 0.28, 0.05], "limiting_hop_bows_by_Å": 0.2}}, "ground_state": {"method": "r²SCAN", "program": "dft", "energy_above_hull_meV_per_atom": 23, "magnetic_order": "none"}, "notes_on_the_results": {"notes": ["The barrier isn't corrected for the strain between the defect and its periodic copies, which is often worth 0.1 eV. The potential's correction, from a cell of 320 atoms (19.4 Å), wasn't applied, since its energies, on structures that it relaxed and DFT didn't, shift there against each other by up to 0.13 eV, which for an anion's vacancy may come from a change of its charge in the potential, and not from strain. By a sum over point charges, the charge's interaction with its copies makes the barrier too high by about 0.4 eV divided by the static permittivity, which wasn't calculated.", "For comparison, r²SCAN by the DFT code puts the limiting saddle 0.75 eV above the same form of the vacancy, in the same supercell, where HSE06 has 0.74.", "On the vacancy as r²SCAN had relaxed it, HSE06 found forces of 0.09 eV/Å (rms), and took 1 step, which moved atoms by up to 0.03 Å. On the saddle as r²SCAN had relaxed it, HSE06 found forces of 0.08 eV/Å (rms), and took 1 step, which moved atoms by up to 0.04 Å.", "In the supercell the potential has 0.84 eV for the saddle that limits its own easiest path, and on the same structures, with no atom moved, a second potential, PET-OMat, has 0.90 eV.", "The search follows a limited number of forms and hops, and can miss a lower path. Of 8 candidate hops, 6 were followed to a saddle.", "The remaining notes are on the crystal's structure and ground state.", "Another structure of this formula, one built by analogy in space group R-3, lies 20 meV per atom below the crystal."]}, "run_times": {"this_property": ["HSE06 single point, 11 runs: from 18 s (40 atoms, 2 k-points) to 87 s (79 atoms, 1 k-point, charged cell) on 16 vCPUs, summing to 12 min.", "r²SCAN single point, 12 runs: from 11 s (40 atoms, 2 k-points) to 73 s (79 atoms, 1 k-point, charged cell) on 4 vCPUs, summing to 8.1 min.", "The learned potential PET-MAD, relaxations and nudged elastic bands for a vacancy's hops (79 atoms, at least 6 paths, minima and saddles relaxed again with 319 atoms): 3.5 min on 16 vCPUs (AMD EPYC).", "The learned potential PET-MAD, finite-difference Hessian to precondition DFT's steps, 5 runs (79 atoms): 67 s to 1.7 min each on 4 vCPUs (AMD EPYC), summing to 7.2 min.", "Together these used 5.2 vCPU-hours."]}}